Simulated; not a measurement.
{"formula": "C22H18Br4O4", "space_group": "C2/m", "property": "relaxed structure and formation energy", "method": {"name": "r²SCAN+rVV10", "program": "dft", "known_error": "On molecular and organic crystals with hydrogen in our tests, none with a Hubbard U, it put 14 formation energies 0.1 eV per atom below their measured enthalpies, and made volumes 5% too small, on average. Its competing phases and elements may have used any of our builds. Put on one zero, their energies agreed within 0.13 meV per atom in nine of ten, but about one magnetic run in fifty ended in another state."}, "notes": ["The hull is built from a list of measured and predicted phases of these elements, in the same method. Most of those were relaxed by a learned potential and then loosely by DFT, which in a few left the potential's cell as it was.", "The formation energy leaves out zero-point energy, which matters with so much hydrogen.", "The cohesive energy is relative to free atoms, and not to free molecules.", "An organic compound can lie far above the hull and still keep, since its bonds change only over high barriers.", "The groups are judged by their atoms' distances, and leave out bonds to metals.", "A label such as C1 counts that element's sites, in the structure's order.", "The formation energy is relative to graphite, H₂ molecules, O₂ molecules and solid Br₂.", "Our list of phases has no other structure of this formula, so none was compared."], "caution": "Some of these results are doubtful; see the notes after them.", "values": {"formation_energy_eV_per_atom": -0.155, "energy_above_hull_meV_per_atom": 230, "cohesive_energy_eV_per_atom": 4.93, "band_gap_eV": 0.39, "gap_is_direct": true, "least_direct_gap_eV": 0.39, "density_g_per_cm3": 2.13, "volume_Å3_per_atom": 10.81, "magnetic_order": "none", "covalent_groups_of_non_metals_per_formula_unit": {"C6Br4O2": 1, "C16H18O2": 1}, "dimensions_of_bonding": 0, "is_polar": false, "nearest_neighbours_Å": {"H–O": 0.98, "C–H": 1.08, "C–O": 1.23, "C–C": 1.36, "C–Br": 1.87}, "neighbours": {"C1 and C2": "2 C at 1.36 to 1.47 Å (122 to 123° apart) and 1 Br at 1.87 to 1.88 Å", "C3 and C5": "1 O at 1.23 to 1.34 Å and 2 C at 1.41 to 1.47 Å", "C4 and C6": "3 H at 1.09 Å and 1 C at 1.49 to 1.50 Å", "C7, C8 and C11": "3 C at 1.38 to 1.50 Å", "C9 and C10": "1 H at 1.08 Å and 2 C at 1.38 to 1.41 Å (C–C–C 122 to 123°)", "H1": "1 O at 0.98 Å, facing 1 O at 1.79 Å (O–H···O 154°)", "H2, H3, H4, H5, H6 and H7": "1 C at 1.08 to 1.09 Å", "O1": "1 C at 1.23 Å", "O2": "1 H at 0.98 Å and 1 C at 1.34 Å", "Br1 and Br2": "1 C at 1.87 to 1.88 Å"}, "lowest_mixture_of_other_formulas": [{"formula": "C", "share_of_atoms": 0.427}, {"formula": "(H3O)Br", "space_group": "R3m", "share_of_atoms": 0.417, "formation_energy_eV_per_atom": -0.827, "structure_is_from": "the Materials Project"}, {"formula": "CH4", "space_group": "I-43m", "share_of_atoms": 0.156, "formation_energy_eV_per_atom": -0.258, "structure_is_from": "the Materials Project"}], "energy_above_that_mixture_meV_per_atom": 230}, "measured": ["Measured at 100 K: a = 19.805 Å, b = 6.356 Å, c = 9.050 Å and β = 109.27° (The Journal of organic chemistry, 2022; COD 4039014). The relaxed volume is 3.5% smaller. In the measured cell, the relaxed fractional coordinates put every atom but H within 0.07 Å of its measured place, and every H within 0.24 Å. A measured place of H is often rough, above all where it was found with X-rays, which hardly see H and put it too near the atom that it is bonded to.", "Measured: volume 11.20 Å³/atom (100 K, diffraction)."], "structure": {"cell": {"a": 19.473, "b": 6.254, "c": 9.008, "beta": 108.95}, "sites": [["C", "4i", 0.0254, 0, 0.3689], ["C", "4i", 0.0472, 0, 0.6569], ["C", "4i", 0.0784, 0, 0.5286], ["C", "4i", 0.2845, 0, 0.1387], ["C", "4i", 0.3104, 0, 0.4295], ["C", "4i", 0.3277, 0, 0.719], ["C", "4i", 0.3372, 0, 0.3018], ["C", "4i", 0.3576, 0, 0.5855], ["C", "4i", 0.4111, 0, 0.3317], ["C", "4i", 0.4315, 0, 0.6095], ["C", "4i", 0.461, 0, 0.4856], ["H", "4i", 0.2177, 0, 0.4764], ["H", "4i", 0.3126, 0, 0.0519], ["H", "4i", 0.3718, 0, 0.8308], ["H", "4i", 0.4304, 0, 0.2317], ["H", "4i", 0.4671, 0, 0.7301], ["H", "8j", 0.2059, 0.3588, 0.2849], ["H", "8j", 0.2507, 0.3594, 0.8809], ["O", "4i", 0.1445, 0, 0.5552], ["O", "4i", 0.2381, 0, 0.3903], ["Br", "4i", 0.0639, 0, 0.2037], ["Br", "4i", 0.1161, 0, 0.8592]], "relaxed_in": "r²SCAN+rVV10", "before_relaxation": {"source": "a measured one from the Crystallography Open Database", "space_group": "C2/m", "cell": {"a": 19.805, "b": 6.356, "c": 9.05, "beta": 109.27}, "sites": [["C", "4i", 0.024, 0, 0.3674], ["C", "4i", 0.0465, 0, 0.6583], ["C", "4i", 0.077, 0, 0.5289], ["C", "4i", 0.2854, 0, 0.1387], ["C", "4i", 0.3128, 0, 0.4299], ["C", "4i", 0.3309, 0, 0.7205], ["C", "4i", 0.3383, 0, 0.3034], ["C", "4i", 0.3592, 0, 0.5841], ["C", "4i", 0.4119, 0, 0.3329], ["C", "4i", 0.4328, 0, 0.609], ["C", "4i", 0.4605, 0, 0.4855], ["H", "4i", 0.229, 0, 0.473], ["H", "4i", 0.308, 0, 0.066], ["H", "4i", 0.366, 0, 0.816], ["H", "4i", 0.431, 0, 0.254], ["H", "4i", 0.465, 0, 0.708], ["H", "8j", 0.1977, 0.382, 0.285], ["H", "8j", 0.2437, 0.382, 0.881], ["O", "4i", 0.1414, 0, 0.5552], ["O", "4i", 0.2402, 0, 0.3919], ["Br", "4i", 0.0629, 0, 0.2047], ["Br", "4i", 0.1149, 0, 0.8598]]}}, "notes_on_the_results": {"notes": ["DFT reaches this structure both by itself and after a learned potential has taken the relaxation's first steps. No distortion of lower symmetry was looked for, except any that an order of spins or orbitals brings, so the crystal may be unstable against one.", "With a gap as narrow as this crystal's, r²SCAN+rVV10 can put the wrong valley lowest, as it does in Ge.", "The strongest bonds, judged by their lengths, form separate C₁₆H₁₈O₂ and C₆O₂Br₄ groups, and the shortest contact between those is H–O at 1.79 Å. Between atoms other than H it is O–O at 2.70 Å.", "No moments survive from a start with parallel spins.", "The band gap is direct, at the zone-boundary point k = (0.5, 0.5, 0). The valence bands are as high at a point near k = (0.03, 0.45, −0.45), to within 0.01 eV. Here k is in the reciprocal axes of the conventional cell.", "In r²SCAN+rVV10, a gap as narrow as this crystal's is often half the real one, or less."]}, "run_times": {"relaxation_and_ground_state": ["The learned potential PET-MAD, first guess at the structure, which DFT may not use (48 atoms): 40 s on 4 vCPUs (AMD EPYC).", "r²SCAN+rVV10 single point, 2 runs (48 atoms, 16 k-points, spin-polarised): 9 to 10 s each on 16 vCPUs (AMD EPYC).", "r²SCAN+rVV10 relaxation, 5 runs (48 atoms): from 14 s (16 k-points, 8 steps) to 27 s (36 k-points, 11 steps) on 16 vCPUs (AMD EPYC), summing to 89 s.", "r²SCAN+rVV10 single point with band energies, 2 runs (48 atoms, 48 k-points): 23 s (bands at 43 k-points) and 26 s (bands at 105 k-points) on 16 vCPUs (AMD EPYC).", "Together these used 45 vCPU-minutes."]}}